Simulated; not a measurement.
{"formula": "K2HgI3Br", "space_group": "Ama2", "property": "relaxed structure and formation energy", "method": {"name": "r²SCAN+rVV10", "program": "dft"}, "notes": ["A learned potential took the relaxation's first steps, and DFT finished it. No distortion of lower symmetry was looked for, except any that an order of spins or orbitals brings, so the crystal may be unstable against one.", "The values with spin–orbit coupling rest on a further run, with no atom moved. All the others leave it out.", "The hull is built from a list of measured and predicted phases of these elements, in the same method. Most of those were relaxed by a learned potential and then loosely by DFT, which in a few left the potential's cell as it was.", "A label such as K1 counts that element's sites, in the structure's order.", "Our list of phases has no other structure of this formula, so none was compared.", "The gap of a halide in r²SCAN+rVV10 is typically 25 to 35% too narrow, by our tests.", "With spin–orbit coupling a gap in r²SCAN+rVV10 is usually too narrow, so it needn't be nearer the real one than the gap without."], "structure": {"cell": {"a": 11.467, "b": 11.538, "c": 8.358}, "sites": [["K", "4a", 0, 0, -0.0009], ["K", "4b", 0.25, 0.1966, 0.5], ["Hg", "4b", 0.25, 0.2795, 0.9956], ["I", "4b", 0.25, 0.4459, 0.2375], ["I", "8c", 0.0477, 0.278, 0.8091], ["Br", "4b", 0.25, 0.0715, 0.1587]], "relaxed_in": "r²SCAN+rVV10", "before_relaxation": {"source": "a calculated one, made by putting other elements into a structure from the Materials Project or the Crystallography Open Database and relaxing it with the learned potential PET-OMat", "space_group": "Ama2", "cell": {"a": 11.88, "b": 12.08, "c": 8.618}, "sites": [["K", "4a", 0, 0, 0], ["K", "4b", 0.25, 0.1838, 0.4899], ["Hg", "4b", 0.25, 0.2782, 0.989], ["I", "4b", 0.25, 0.4343, 0.2312], ["I", "8c", 0.0552, 0.2672, 0.8002], ["Br", "4b", 0.25, 0.0734, 0.1452]]}}, "values": {"formation_energy_eV_per_atom": -1.191, "energy_above_hull_meV_per_atom": 4, "cohesive_energy_eV_per_atom": 2.39, "band_gap_eV": 2.86, "gap_is_direct": true, "least_direct_gap_eV": 2.86, "density_g_per_cm3": 4.44, "volume_Å3_per_atom": 39.49, "magnetic_order": "none", "formation_energy_with_spin_orbit_eV_per_atom": -1.184, "band_gap_with_spin_orbit_eV": 2.6, "least_direct_gap_with_spin_orbit_eV": 2.6, "dimensions_of_bonding": 3, "is_polar": true, "nearest_neighbours_Å": {"Hg–Br": 2.76, "Hg–I": 2.79, "K–Br": 3.2}, "neighbours": {"K1": "2 Br at 3.27 Å (132° apart) and 6 I (2 at 3.62, 2 at 3.66 and 2 at 3.68 Å) [KBr₂I₆ triangular dodecahedron]", "K2": "1 Br at 3.20 Å and 6 I at 3.51 to 3.78 Å", "Hg": "1 Br at 2.76 Å and 3 I at 2.79 Å [HgBrI₃ tetrahedron, angles 104 to 114°]", "I1": "1 Hg at 2.79 Å and 4 K (1 at 3.51, 1 at 3.62 and 2 at 3.66 Å)", "I2": "1 Hg at 2.79 Å and 4 K at 3.60 to 3.78 Å", "Br": "1 Hg at 2.76 Å and 3 K (1 at 3.20 and 2 at 3.27 Å)"}, "lowest_mixture_of_other_formulas": [{"formula": "K3Hg2I7", "space_group": "Pmc2_1", "share_of_atoms": 0.571, "formation_energy_eV_per_atom": -1.018, "structure_is_by_analogy": true}, {"formula": "KBr", "space_group": "Fm-3m", "share_of_atoms": 0.286, "formation_energy_eV_per_atom": -1.979, "structure_is_from": "the Materials Project"}, {"formula": "HgI2", "space_group": "Cmc2_1", "share_of_atoms": 0.143, "formation_energy_eV_per_atom": -0.332, "structure_is_from": "the Materials Project"}], "energy_above_that_mixture_meV_per_atom": 4}, "notes_on_the_results": {"notes": ["The formation energy is relative to bcc K, solid Hg, solid I₂ and solid Br₂.", "No moments survive from a start with parallel spins.", "The band gap is direct, at Γ. The valence bands are as high at a point near k = (0.22, 0, 0), to within 0.01 eV. Here k is in the reciprocal axes of the conventional cell."], "on_the_method": {"known_error": "On compounds with a large volume per atom in our tests, it missed measured formation enthalpies by 0.06 eV per atom and volumes by 1.7% on average. Its competing phases and elements may have used any of our builds. Put on one zero, their energies agreed within 0.13 meV per atom in nine of ten, but about one magnetic run in fifty ended in another state."}}, "run_times": {"relaxation_and_ground_state": ["The learned potential PET-MAD, first guess at the structure, which DFT may not use (14 atoms): 13 s on 4 vCPUs (Intel Xeon).", "r²SCAN+rVV10 single point, 2 runs (14 atoms): 22 s (16 k-points) and 35 s (18 k-points, spin-polarised) on 4 vCPUs (Intel Xeon).", "r²SCAN+rVV10 relaxation, 2 runs (14 atoms): 20 s (96 k-points, 2 steps) and 22 s (18 k-points, 6 steps) on 16 vCPUs (Intel Xeon).", "r²SCAN+rVV10 single point with band energies, 2 runs (14 atoms, 18 k-points): 15 s (bands at 18 k-points) and 23 s (bands at 41 k-points) on 16 vCPUs (Intel Xeon).", "r²SCAN+rVV10+SOC single point with band energies, 2 runs (14 atoms, 16 k-points): 47 s (with a search for the band edges over many further k-points) and 48 s (bands at 13 k-points) on 16 vCPUs (Intel Xeon).", "Together these used 51 vCPU-minutes."]}}